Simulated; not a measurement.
{"formula": "CaCoTe2O8", "space_group": "Cmmm", "property": "Bader charges", "method": {"name": "r²SCAN+U (U = 2.3 eV on Co), with Bader's analysis of the density", "program": "our DFT code", "known_error": "In our tests on over 100 crystals, our DFT code's and VASP's mean charges of an element differed by 0.01 e in the median, and by about 0.3 e at most, in perchlorates, where our DFT code's match a calculation with all the electrons."}, "notes": ["A Bader charge is not an oxidation state: in a salt it's usually smaller, and in an alloy it also counts how the atoms share the space.", "Our own script averages the atoms' charges, and gives any maximum of the density on a bond between two like atoms of a non-metal or metalloid to those atoms.", "The values leave out spin–orbit coupling.", "The remaining notes are on the crystal's structure and ground state.", "In our tests on oxides, the gap in r²SCAN with a U missed measured ones by 0.5 eV on average, and was about as often too wide as too narrow.", "r²SCAN+U can choose the wrong magnetic order, or give one to a crystal that really has none."], "structure": {"cell": {"a": 6.622, "b": 7.125, "c": 6.241}, "sites": [["Ca", "2a", 0, 0, 0], ["Co", "2d", 0, 0, 0.5], ["Te", "4l", 0, 0.5, 0.2549], ["O", "4i", 0, 0.3264, 0], ["O", "4j", 0, 0.3153, 0.5], ["O", "8o", 0.2202, 0, 0.2642]], "relaxed_in": "r²SCAN+U (U = 2.3 eV on Co)", "starting_structure": "a calculated one from the Alexandria database"}, "values": {"mean_charges_e": {"Ca": 1.61, "Co": 1.5, "Te": 3.36, "O": -1.23}, "mean_basin_volumes_Å3": {"Ca": 10.7, "Co": 9.5, "Te": 9.2, "O": 13.6}}, "ground_state": {"method": "r²SCAN+U", "program": "our DFT code", "energy_above_hull_meV_per_atom": 109, "magnetic_order": "antiferromagnetic"}, "run_times": {"this_property": ["Our DFT code, r²SCAN+U single point with Bader charges (24 atoms, 128 k-points, spin-polarised): 32 s on 16 vCPUs (AMD EPYC)."]}}